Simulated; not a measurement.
{"material": "amorphous Y₀.₇Ta₀.₃O₁.₈ on 4H-SiC", "family": "amorphous insulators on GaN and silicon carbide", "design": {"channel": "4H-SiC", "host": "Y", "guest": "Ta", "share": 0.3, "nitrogen": 0}, "what": "one periodic stack of partly crystallised Y₀.₇Ta₀.₃O₁.₈ and 4H-SiC(0001), with two interfaces", "formula": "Ta10Y24C120H24O73Si120", "method": "Quenched from the melt with the learned potential PET-MAD, and partly relaxed in r²SCAN with the channel's inner planes held. The barriers use this stack's line-up, HSE06 edges for the channel, and dielectric-dependent PBE0 edges for the vibrating glass. The channel is two mirrored halves, whose backs are capped with hydrogen and face each other across a gap.", "check_against_measurements": {"summary": "Barriers for holes were compared with 18 photoemission values from three groups, mostly of simple oxides on GaN. A change of insulator within one group's values was 0.63 eV off, against 1.03 eV for predicting no change, but among the metal oxides alone it was hardly better than predicting no change. Barriers for electrons failed the same check (1.6 eV off, no better than no change), and oxynitrides, the interface's own dipole and the other properties are unchecked.", "properties": {"barrier for holes": {"bar": "missed, with an error in a change of 0.63 eV, where 0.5 was allowed and predicting no change gives 1.03", "least_change_taken_as_resolved": "0.65 eV"}}, "failed": {"barrier for electrons": "an error in a change of 1.63 eV, against a bar of 0.50 and 1.60 for predicting no change"}}, "known_limit": "Against 12 measured cases on GaN and SiC, ten of this method's conduction edges were within about 0.8 eV, as often high as low. MgO's was about 3 eV too low, and that of an oxide of Al and Ti 1.5 eV too high. So a change in the barrier for electrons between insulators was no better than predicting none.", "caveats": ["By our own rule, a cell is partly crystallised if its cations' strongest Bragg peak is over half a perfect crystal's. Glassy ones have 0.15 to 0.4 of it, and some lie between.", "The hybrid's gaps of these glasses can miss those of real films by about 2 eV either way. Silica's is 9.9 eV against a measured 8.9 (Afanas'ev and Stesmans, 2000), and MgO's barriers on GaN are 2.3 eV for holes and 0.1 for electrons, against a measured 1.2 and 2.8 (Supardan and colleagues, 2019)."], "quench_ps": 13.8, "partly_crystallised": true, "strongest_bragg_peak_of_the_cations": 0.515, "barriers_ev": {"electrons": -0.258, "holes": 2.993}, "r2scan_gap_at_one_k_point_ev": 1.678, "largest_force_left_ev_angstrom": 0.093, "structure_from_learned_potential": {"lattice_angstrom": [[9.228, 5.328, 0.0], [-9.228, 5.328, 0.0], [0.0, 0.0, 44.652]], "sites_fractional": [["Si", 0.0097, 0.5055, 0.6145], ["Si", 0.165, 0.8337, 0.6135], ["Si", 0.9999, 0.0054, 0.6154], ["Si", 0.1685, 0.335, 0.6151], ["Si", 0.342, 0.6671, 0.6138], ["Si", 0.3279, 0.162, 0.6153], ["Si", 0.499, 0.4972, 0.6146], ["Si", 0.6683, 0.8403, 0.6143], ["Si", 0.493, 0.9931, 0.6146], ["Si", 0.6597, 0.3255, 0.6149], ["Si", 0.8335, 0.6713, 0.6154], ["Si", 0.834, 0.1691, 0.6124], ["C", 0.1724, 0.67, 0.5998], ["C", 0.3309, 0.999, 0.5999], ["C", 0.1657, 0.1673, 0.6003], ["C", 0.3348, 0.4983, 0.5999], ["C", 0.5018, 0.8345, 0.5991], ["C", 0.4977, 0.3302, 0.6006], ["C", 0.6661, 0.6678, 0.601], ["C", 0.8355, 0.003, 0.5995], ["C", 0.6628, 0.1634, 0.6001], ["C", 0.833, 0.4994, 0.6028], ["C", 0.9983, 0.8358, 0.6006], ["C", 0.0024, 0.3366, 0.5999], ["Si", 0.1679, 0.6673, 0.5576], ["Si", 0.3329, 0.9998, 0.5576], ["Si", 0.1663, 0.1666, 0.5579], ["Si", 0.3335, 0.4994, 0.5576], ["Si", 0.5003, 0.8336, 0.5573], ["Si", 0.4993, 0.3326, 0.5579], ["Si", 0.6664, 0.6669, 0.558], ["Si", 0.8339, 0.0003, 0.5574], ["Si", 0.6655, 0.1659, 0.5576], ["Si", 0.833, 0.4997, 0.5585], ["Si", 0.9994, 0.8341, 0.5578], ["Si", 0.0009, 0.3342, 0.5576], ["C", 0.1667, 0.5, 0.5434], ["C", 0.3333, 0.8333, 0.5434], ["C", 0.1667, 1.0, 0.5434], ["C", 0.3333, 0.3333, 0.5434], ["C", 0.5, 0.6667, 0.5434], ["C", 0.5, 0.1667, 0.5434], ["C", 0.6667, 0.5, 0.5434], ["C", 0.8333, 0.8333, 0.5434], ["C", 0.6667, 1.0, 0.5434], ["C", 0.8333, 0.3333, 0.5434], ["C", 0.0, 0.6667, 0.5434], ["C", 0.0, 0.1667, 0.5434], ["Si", 0.1667, 0.5, 0.501], ["Si", 0.3333, 0.8333, 0.501], ["Si", 0.1667, 1.0, 0.501], ["Si", 0.3333, 0.3333, 0.501], ["Si", 0.5, 0.6667, 0.501], ["Si", 0.5, 0.1667, 0.501], ["Si", 0.6667, 0.5, 0.501], ["Si", 0.8333, 0.8333, 0.501], ["Si", 0.6667, 1.0, 0.501], ["Si", 0.8333, 0.3333, 0.501], ["Si", 0.0, 0.6667, 0.501], ["Si", 0.0, 0.1667, 0.501], ["C", 0.1667, 0.6667, 0.4868], ["C", 0.3333, 0.0, 0.4868], ["C", 0.1667, 0.1667, 0.4868], ["C", 0.3333, 0.5, 0.4868], ["C", 0.5, 0.8333, 0.4868], ["C", 0.5, 0.3333, 0.4868], ["C", 0.6667, 0.6667, 0.4868], ["C", 0.8333, 0.0, 0.4868], ["C", 0.6667, 0.1667, 0.4868], ["C", 0.8333, 0.5, 0.4868], ["C", 0.0, 0.8333, 0.4868], ["C", 0.0, 0.3333, 0.4868], ["Si", 0.1667, 0.6667, 0.4446], ["Si", 0.3333, 0.0, 0.4446], ["Si", 0.1667, 0.1667, 0.4446], ["Si", 0.3333, 0.5, 0.4446], ["Si", 0.5, 0.8333, 0.4446], ["Si", 0.5, 0.3333, 0.4446], ["Si", 0.6667, 0.6667, 0.4446], ["Si", 0.8333, 0.0, 0.4446], ["Si", 0.6667, 0.1667, 0.4446], ["Si", 0.8333, 0.5, 0.4446], ["Si", 0.0, 0.8333, 0.4446], ["Si", 0.0, 0.3333, 0.4446], ["C", 1.0, 0.5, 0.4306], ["C", 0.1667, 0.8333, 0.4306], ["C", 0.0, 0.0, 0.4306], ["C", 0.1667, 0.3333, 0.4306], ["C", 0.3333, 0.6667, 0.4306], ["C", 0.3333, 0.1667, 0.4306], ["C", 0.5, 0.5, 0.4306], ["C", 0.6667, 0.8333, 0.4306], ["C", 0.5, 1.0, 0.4306], ["C", 0.6667, 0.3333, 0.4306], ["C", 0.8333, 0.6667, 0.4306], ["C", 0.8333, 0.1667, 0.4306], ["Si", 1.0, 0.5, 0.3882], ["Si", 0.1667, 0.8333, 0.3882], ["Si", 0.0, 0.0, 0.3882], ["Si", 0.1667, 0.3333, 0.3882], ["Si", 0.3333, 0.6667, 0.3882], ["Si", 0.3333, 0.1667, 0.3882], ["Si", 0.5, 0.5, 0.3882], ["Si", 0.6667, 0.8333, 0.3882], ["Si", 0.5, 1.0, 0.3882], ["Si", 0.6667, 0.3333, 0.3882], ["Si", 0.8333, 0.6667, 0.3882], ["Si", 0.8333, 0.1667, 0.3882], ["C", 0.1667, 0.6667, 0.3741], ["C", 0.3333, 0.0, 0.3741], ["C", 0.1667, 0.1667, 0.3741], ["C", 0.3333, 0.5, 0.3741], ["C", 0.5, 0.8333, 0.3741], ["C", 0.5, 0.3333, 0.3741], ["C", 0.6667, 0.6667, 0.3741], ["C", 0.8333, 0.0, 0.3741], ["C", 0.6667, 0.1667, 0.3741], ["C", 0.8333, 0.5, 0.3741], ["C", 0.0, 0.8333, 0.3741], ["C", 0.0, 0.3333, 0.3741], ["H", 0.1667, 0.6667, 0.3501], ["H", 0.3333, 0.0, 0.3501], ["H", 0.1667, 0.1667, 0.3501], ["H", 0.3333, 0.5, 0.3501], ["H", 0.5, 0.8333, 0.3501], ["H", 0.5, 0.3333, 0.3501], ["H", 0.6667, 0.6667, 0.3501], ["H", 0.8333, 0.0, 0.3501], ["H", 0.6667, 0.1667, 0.3501], ["H", 0.8333, 0.5, 0.3501], ["H", 0.0, 0.8333, 0.3501], ["H", 0.0, 0.3333, 0.3501], ["Si", 0.0032, 0.5052, 0.0002], ["Si", 0.1669, 0.8379, 0.0022], ["Si", 0.9983, 0.0042, 0.0003], ["Si", 0.1666, 0.3333, 0.0006], ["Si", 0.333, 0.6718, 0.9998], ["Si", 0.3329, 0.1698, 0.9989], ["Si", 0.5024, 0.5049, 0.9983], ["Si", 0.6663, 0.8366, 0.9998], ["Si", 0.5011, 0.0061, 0.0001], ["Si", 0.6644, 0.3334, 0.9999], ["Si", 0.8346, 0.6648, 1.0], ["Si", 0.8349, 0.1721, 0.9997], ["C", 0.1677, 0.6698, 0.0147], ["C", 0.3342, 0.0045, 0.0143], ["C", 0.1664, 0.1678, 0.0145], ["C", 0.3341, 0.5036, 0.0129], ["C", 0.4996, 0.836, 0.0138], ["C", 0.4992, 0.3371, 0.0134], ["C", 0.6685, 0.6697, 0.0134], ["C", 0.8316, 0.0034, 0.014], ["C", 0.6684, 0.1695, 0.0143], ["C", 0.8345, 0.4999, 0.0142], ["C", 0.9981, 0.836, 0.0139], ["C", 0.0016, 0.3375, 0.0139], ["Si", 0.167, 0.6668, 0.0567], ["Si", 0.3338, 0.0013, 0.0564], ["Si", 0.1668, 0.1667, 0.0564], ["Si", 0.3338, 0.5007, 0.0558], ["Si", 0.4999, 0.8336, 0.0562], ["Si", 0.4997, 0.3342, 0.0558], ["Si", 0.6668, 0.6669, 0.0559], ["Si", 0.8327, 0.0006, 0.0563], ["Si", 0.6671, 0.1671, 0.0563], ["Si", 0.8335, 0.4997, 0.0563], ["Si", 0.9993, 0.8339, 0.0564], ["Si", 1.0, 0.334, 0.0563], ["C", 0.1667, 0.5, 0.0704], ["C", 0.3333, 0.8333, 0.0704], ["C", 0.1667, 1.0, 0.0704], ["C", 0.3333, 0.3333, 0.0704], ["C", 0.5, 0.6667, 0.0704], ["C", 0.5, 0.1667, 0.0704], ["C", 0.6667, 0.5, 0.0704], ["C", 0.8333, 0.8333, 0.0704], ["C", 0.6667, 1.0, 0.0704], ["C", 0.8333, 0.3333, 0.0704], ["C", 0.0, 0.6667, 0.0704], ["C", 0.0, 0.1667, 0.0704], ["Si", 0.1667, 0.5, 0.1128], ["Si", 0.3333, 0.8333, 0.1128], ["Si", 0.1667, 1.0, 0.1128], ["Si", 0.3333, 0.3333, 0.1128], ["Si", 0.5, 0.6667, 0.1128], ["Si", 0.5, 0.1667, 0.1128], ["Si", 0.6667, 0.5, 0.1128], ["Si", 0.8333, 0.8333, 0.1128], ["Si", 0.6667, 1.0, 0.1128], ["Si", 0.8333, 0.3333, 0.1128], ["Si", 0.0, 0.6667, 0.1128], ["Si", 0.0, 0.1667, 0.1128], ["C", 0.1667, 0.6667, 0.1269], ["C", 0.3333, 0.0, 0.1269], ["C", 0.1667, 0.1667, 0.1269], ["C", 0.3333, 0.5, 0.1269], ["C", 0.5, 0.8333, 0.1269], ["C", 0.5, 0.3333, 0.1269], ["C", 0.6667, 0.6667, 0.1269], ["C", 0.8333, 0.0, 0.1269], ["C", 0.6667, 0.1667, 0.1269], ["C", 0.8333, 0.5, 0.1269], ["C", 0.0, 0.8333, 0.1269], ["C", 0.0, 0.3333, 0.1269], ["Si", 0.1667, 0.6667, 0.1692], ["Si", 0.3333, 0.0, 0.1692], ["Si", 0.1667, 0.1667, 0.1692], ["Si", 0.3333, 0.5, 0.1692], ["Si", 0.5, 0.8333, 0.1692], ["Si", 0.5, 0.3333, 0.1692], ["Si", 0.6667, 0.6667, 0.1692], ["Si", 0.8333, 0.0, 0.1692], ["Si", 0.6667, 0.1667, 0.1692], ["Si", 0.8333, 0.5, 0.1692], ["Si", 0.0, 0.8333, 0.1692], ["Si", 0.0, 0.3333, 0.1692], ["C", 1.0, 0.5, 0.1831], ["C", 0.1667, 0.8333, 0.1831], ["C", 0.0, 0.0, 0.1831], ["C", 0.1667, 0.3333, 0.1831], ["C", 0.3333, 0.6667, 0.1831], ["C", 0.3333, 0.1667, 0.1831], ["C", 0.5, 0.5, 0.1831], ["C", 0.6667, 0.8333, 0.1831], ["C", 0.5, 1.0, 0.1831], ["C", 0.6667, 0.3333, 0.1831], ["C", 0.8333, 0.6667, 0.1831], ["C", 0.8333, 0.1667, 0.1831], ["Si", 1.0, 0.5, 0.2256], ["Si", 0.1667, 0.8333, 0.2256], ["Si", 0.0, 0.0, 0.2256], ["Si", 0.1667, 0.3333, 0.2256], ["Si", 0.3333, 0.6667, 0.2256], ["Si", 0.3333, 0.1667, 0.2256], ["Si", 0.5, 0.5, 0.2256], ["Si", 0.6667, 0.8333, 0.2256], ["Si", 0.5, 1.0, 0.2256], ["Si", 0.6667, 0.3333, 0.2256], ["Si", 0.8333, 0.6667, 0.2256], ["Si", 0.8333, 0.1667, 0.2256], ["C", 0.1667, 0.6667, 0.2397], ["C", 0.3333, 0.0, 0.2397], ["C", 0.1667, 0.1667, 0.2397], ["C", 0.3333, 0.5, 0.2397], ["C", 0.5, 0.8333, 0.2397], ["C", 0.5, 0.3333, 0.2397], ["C", 0.6667, 0.6667, 0.2397], ["C", 0.8333, 0.0, 0.2397], ["C", 0.6667, 0.1667, 0.2397], ["C", 0.8333, 0.5, 0.2397], ["C", 0.0, 0.8333, 0.2397], ["C", 0.0, 0.3333, 0.2397], ["H", 0.1667, 0.6667, 0.2636], ["H", 0.3333, 0.0, 0.2636], ["H", 0.1667, 0.1667, 0.2636], ["H", 0.3333, 0.5, 0.2636], ["H", 0.5, 0.8333, 0.2636], ["H", 0.5, 0.3333, 0.2636], ["H", 0.6667, 0.6667, 0.2636], ["H", 0.8333, 0.0, 0.2636], ["H", 0.6667, 0.1667, 0.2636], ["H", 0.8333, 0.5, 0.2636], ["H", 0.0, 0.8333, 0.2636], ["H", 0.0, 0.3333, 0.2636], ["Y", 0.0187, 0.4567, 0.7353], ["O", 0.8356, 0.6795, 0.6532], ["O", 0.5255, 0.6807, 0.9061], ["O", 0.1541, 0.8291, 0.6504], ["O", 0.1016, 0.3217, 0.9103], ["Ta", 0.3835, 0.0229, 0.7396], ["O", 0.0985, 0.0791, 0.9112], ["O", 0.8347, 0.6492, 0.9636], ["O", 0.8566, 0.3335, 0.891], ["Y", 0.0514, 0.891, 0.6844], ["O", 0.6949, 0.5123, 0.9006], ["O", 0.7576, 0.9827, 0.7769], ["O", 0.4463, 0.3347, 0.8316], ["O", 0.9272, 0.8643, 0.8379], ["Y", 0.3847, 0.6497, 0.7505], ["O", 0.1661, 0.9838, 0.865], ["O", 0.5241, 0.1392, 0.7752], ["O", 0.8332, 0.049, 0.9081], ["O", 0.0249, 0.7397, 0.7995], ["O", 0.2948, 0.287, 0.7208], ["O", 0.0214, 0.0591, 0.7255], ["O", 0.8783, 0.3222, 0.7007], ["O", 0.6472, 0.3081, 0.6529], ["Y", 0.4516, 0.3097, 0.684], ["O", 0.8803, 0.4625, 0.7776], ["O", 0.857, 0.1867, 0.9627], ["O", 0.3411, 0.65, 0.8532], ["O", 0.0315, 0.5262, 0.6513], ["Y", 0.0732, 0.4398, 0.8729], ["Ta", 0.5295, 0.737, 0.8647], ["Y", 0.8051, 0.6195, 0.7413], ["Y", 0.5073, 0.8692, 0.9331], ["O", 0.505, 0.012, 0.964], ["Y", 0.1609, 0.9663, 0.8104], ["O", 0.521, 0.9089, 0.8835], ["Y", 0.6682, 0.3251, 0.8015], ["O", 0.3315, 0.4021, 0.7765], ["O", 0.1632, 0.3331, 0.6515], ["Ta", 0.167, 0.1967, 0.7526], ["O", 0.017, 0.5233, 0.9624], ["Ta", 0.9895, 0.995, 0.8745], ["O", 0.4814, 0.9798, 0.651], ["Ta", 0.7945, 0.9168, 0.736], ["O", 0.9885, 0.0179, 0.9639], ["O", 0.8419, 0.7996, 0.7081], ["Ta", 0.5503, 0.3725, 0.8722], ["O", 0.3197, 0.1548, 0.6517], ["Ta", 0.4725, 0.4914, 0.805], ["O", 0.6442, 0.5281, 0.7868], ["Y", 0.7291, 0.1197, 0.8701], ["Y", 0.9377, 0.1892, 0.8034], ["O", 0.347, 0.9303, 0.8234], ["O", 0.426, 0.8777, 0.7538], ["O", 0.8625, 0.8185, 0.7652], ["O", 0.0724, 0.6398, 0.8496], ["Ta", 0.046, 0.5774, 0.8045], ["Y", 0.3185, 0.1121, 0.918], ["O", 0.6633, 0.3273, 0.964], ["Y", 0.7148, 0.6995, 0.9332], ["O", 0.3955, 0.3494, 0.8977], ["O", 0.8343, 0.1715, 0.649], ["Ta", 0.9864, 0.158, 0.9355], ["Y", 0.2285, 0.7057, 0.6777], ["O", 0.293, 0.8839, 0.916], ["O", 0.5948, 0.6111, 0.8467], ["O", 0.5051, 0.5211, 0.9615], ["O", 0.2317, 0.5726, 0.7157], ["O", 0.9535, 0.1345, 0.8544], ["O", 0.1582, 0.8262, 0.9658], ["Y", 0.8381, 0.4865, 0.6757], ["O", 0.5307, 0.1987, 0.885], ["O", 0.6592, 0.8955, 0.8389], ["O", 0.1881, 0.6055, 0.7784], ["O", 0.5115, 0.1581, 0.712], ["O", 0.3255, 0.6794, 0.9619], ["O", 0.6578, 0.4961, 0.7054], ["O", 0.0236, 0.4018, 0.8244], ["O", 0.5001, 0.6814, 0.7972], ["Y", 0.6543, 0.115, 0.6796], ["O", 0.2501, 0.0615, 0.7621], ["Y", 0.642, 0.6842, 0.6789], ["O", 0.2272, 0.6089, 0.9083], ["O", 0.7246, 0.4433, 0.8451], ["Y", 0.8769, 0.6524, 0.8657], ["O", 0.7184, 0.1676, 0.8216], ["O", 0.6041, 0.7474, 0.7306], ["O", 0.5033, 0.4907, 0.6517], ["O", 0.0442, 0.2815, 0.7583], ["Ta", 0.1516, 0.698, 0.9352], ["Y", 0.7524, 0.7977, 0.8058], ["O", 0.9748, 0.6232, 0.714], ["Y", 0.9977, 0.2002, 0.681], ["O", 0.3595, 0.6667, 0.65], ["Y", 0.8159, 0.4294, 0.9309], ["O", 0.6741, 0.8527, 0.6504], ["O", 0.8524, 0.8173, 0.8931], ["O", 0.994, 0.6491, 0.9099], ["O", 0.769, 0.0344, 0.7088], ["O", 0.661, 0.8361, 0.9627], ["O", 0.2435, 0.9014, 0.7112], ["Y", 0.2823, 0.8324, 0.8662], ["O", 0.3275, 0.1679, 0.9628], ["Y", 0.5412, 0.9646, 0.7983], ["Y", 0.3216, 0.4736, 0.9298], ["O", 0.0002, 0.0156, 0.6529], ["O", 0.1, 0.1261, 0.7955], ["O", 0.1601, 0.3231, 0.964]]}, "structure_after_r2scan": {"lattice_angstrom": [[9.228, 5.328, 0.0], [-9.228, 5.328, 0.0], [0.0, 0.0, 44.652]], "sites_fractional": [["Si", 0.0076, 0.5021, 0.6137], ["Si", 0.165, 0.8308, 0.6135], ["Si", 0.9991, 0.0022, 0.6145], ["Si", 0.1677, 0.3328, 0.6145], ["Si", 0.3395, 0.6661, 0.6135], ["Si", 0.327, 0.1597, 0.6152], ["Si", 0.4986, 0.4958, 0.6146], ["Si", 0.6666, 0.8366, 0.6138], ["Si", 0.4944, 0.9928, 0.6138], ["Si", 0.6603, 0.3238, 0.6145], ["Si", 0.8332, 0.6672, 0.6147], ["Si", 0.8338, 0.1664, 0.6119], ["C", 0.1704, 0.6674, 0.5995], ["C", 0.3304, 0.9972, 0.5999], ["C", 0.1656, 0.1654, 0.6], ["C", 0.3345, 0.4974, 0.6], ["C", 0.5008, 0.8324, 0.5988], ["C", 0.497, 0.3284, 0.6008], ["C", 0.6658, 0.6655, 0.6008], ["C", 0.8342, 0.0, 0.5993], ["C", 0.6637, 0.1624, 0.5997], ["C", 0.8324, 0.4968, 0.602], ["C", 0.9985, 0.8334, 0.6006], ["C", 0.0017, 0.3341, 0.5995], ["Si", 0.1678, 0.667, 0.5574], ["Si", 0.3326, 0.9994, 0.5576], ["Si", 0.1664, 0.1663, 0.5578], ["Si", 0.3336, 0.4993, 0.5577], ["Si", 0.5001, 0.8332, 0.5572], ["Si", 0.4991, 0.3321, 0.5579], ["Si", 0.6663, 0.6664, 0.5579], ["Si", 0.8337, 0.9998, 0.5573], ["Si", 0.6657, 0.1657, 0.5574], ["Si", 0.8328, 0.4991, 0.5582], ["Si", 0.9996, 0.8337, 0.5578], ["Si", 0.0008, 0.3338, 0.5574], ["C", 0.1667, 0.5, 0.5434], ["C", 0.3333, 0.8333, 0.5434], ["C", 0.1667, 1.0, 0.5434], ["C", 0.3333, 0.3333, 0.5434], ["C", 0.5, 0.6667, 0.5434], ["C", 0.5, 0.1667, 0.5434], ["C", 0.6667, 0.5, 0.5434], ["C", 0.8333, 0.8333, 0.5434], ["C", 0.6667, 1.0, 0.5434], ["C", 0.8333, 0.3333, 0.5434], ["C", 0.0, 0.6667, 0.5434], ["C", 0.0, 0.1667, 0.5434], ["Si", 0.1667, 0.5, 0.501], ["Si", 0.3333, 0.8333, 0.501], ["Si", 0.1667, 1.0, 0.501], ["Si", 0.3333, 0.3333, 0.501], ["Si", 0.5, 0.6667, 0.501], ["Si", 0.5, 0.1667, 0.501], ["Si", 0.6667, 0.5, 0.501], ["Si", 0.8333, 0.8333, 0.501], ["Si", 0.6667, 1.0, 0.501], ["Si", 0.8333, 0.3333, 0.501], ["Si", 0.0, 0.6667, 0.501], ["Si", 0.0, 0.1667, 0.501], ["C", 0.1667, 0.6667, 0.4868], ["C", 0.3333, 0.0, 0.4868], ["C", 0.1667, 0.1667, 0.4868], ["C", 0.3333, 0.5, 0.4868], ["C", 0.5, 0.8333, 0.4868], ["C", 0.5, 0.3333, 0.4868], ["C", 0.6667, 0.6667, 0.4868], ["C", 0.8333, 0.0, 0.4868], ["C", 0.6667, 0.1667, 0.4868], ["C", 0.8333, 0.5, 0.4868], ["C", 0.0, 0.8333, 0.4868], ["C", 0.0, 0.3333, 0.4868], ["Si", 0.1667, 0.6667, 0.4446], ["Si", 0.3333, 0.0, 0.4446], ["Si", 0.1667, 0.1667, 0.4446], ["Si", 0.3333, 0.5, 0.4446], ["Si", 0.5, 0.8333, 0.4446], ["Si", 0.5, 0.3333, 0.4446], ["Si", 0.6667, 0.6667, 0.4446], ["Si", 0.8333, 0.0, 0.4446], ["Si", 0.6667, 0.1667, 0.4446], ["Si", 0.8333, 0.5, 0.4446], ["Si", 0.0, 0.8333, 0.4446], ["Si", 0.0, 0.3333, 0.4446], ["C", 1.0, 0.5, 0.4306], ["C", 0.1667, 0.8333, 0.4306], ["C", 0.0, 0.0, 0.4306], ["C", 0.1667, 0.3333, 0.4306], ["C", 0.3333, 0.6667, 0.4306], ["C", 0.3333, 0.1667, 0.4306], ["C", 0.5, 0.5, 0.4306], ["C", 0.6667, 0.8333, 0.4306], ["C", 0.5, 1.0, 0.4306], ["C", 0.6667, 0.3333, 0.4306], ["C", 0.8333, 0.6667, 0.4306], ["C", 0.8333, 0.1667, 0.4306], ["Si", 1.0, 0.5, 0.3882], ["Si", 0.1667, 0.8333, 0.3882], ["Si", 0.0, 0.0, 0.3882], ["Si", 0.1667, 0.3333, 0.3882], ["Si", 0.3333, 0.6667, 0.3882], ["Si", 0.3333, 0.1667, 0.3882], ["Si", 0.5, 0.5, 0.3882], ["Si", 0.6667, 0.8333, 0.3882], ["Si", 0.5, 1.0, 0.3882], ["Si", 0.6667, 0.3333, 0.3882], ["Si", 0.8333, 0.6667, 0.3882], ["Si", 0.8333, 0.1667, 0.3882], ["C", 0.1667, 0.6667, 0.3741], ["C", 0.3333, 0.0, 0.3741], ["C", 0.1667, 0.1667, 0.3741], ["C", 0.3333, 0.5, 0.3741], ["C", 0.5, 0.8333, 0.3741], ["C", 0.5, 0.3333, 0.3741], ["C", 0.6667, 0.6667, 0.3741], ["C", 0.8333, 0.0, 0.3741], ["C", 0.6667, 0.1667, 0.3741], ["C", 0.8333, 0.5, 0.3741], ["C", 0.0, 0.8333, 0.3741], ["C", 0.0, 0.3333, 0.3741], ["H", 0.1667, 0.6667, 0.3501], ["H", 0.3333, 0.0, 0.3501], ["H", 0.1667, 0.1667, 0.3501], ["H", 0.3333, 0.5, 0.3501], ["H", 0.5, 0.8333, 0.3501], ["H", 0.5, 0.3333, 0.3501], ["H", 0.6667, 0.6667, 0.3501], ["H", 0.8333, 0.0, 0.3501], ["H", 0.6667, 0.1667, 0.3501], ["H", 0.8333, 0.5, 0.3501], ["H", 0.0, 0.8333, 0.3501], ["H", 0.0, 0.3333, 0.3501], ["Si", 0.0028, 0.5033, 0.0006], ["Si", 0.1666, 0.8366, 0.0015], ["Si", 0.9983, 0.0022, 0.0004], ["Si", 0.1648, 0.3309, 0.0004], ["Si", 0.3326, 0.6702, 0.9997], ["Si", 0.3322, 0.1687, 0.999], ["Si", 0.5015, 0.5025, 0.9983], ["Si", 0.6668, 0.8344, 0.9996], ["Si", 0.5005, 0.0047, 0.9994], ["Si", 0.6635, 0.332, 0.9996], ["Si", 0.835, 0.6632, 0.9998], ["Si", 0.8346, 0.1709, 0.9997], ["C", 0.1676, 0.6692, 0.0145], ["C", 0.3338, 0.003, 0.0139], ["C", 0.1658, 0.1665, 0.0144], ["C", 0.333, 0.5018, 0.0125], ["C", 0.4999, 0.8351, 0.0132], ["C", 0.4988, 0.3356, 0.0133], ["C", 0.6683, 0.6677, 0.0132], ["C", 0.8317, 0.0021, 0.0137], ["C", 0.6675, 0.1679, 0.0138], ["C", 0.8339, 0.4981, 0.0141], ["C", 0.9985, 0.8347, 0.0137], ["C", 0.001, 0.3359, 0.0139], ["Si", 0.1669, 0.6668, 0.0566], ["Si", 0.3336, 0.0009, 0.0562], ["Si", 0.1666, 0.1664, 0.0564], ["Si", 0.3334, 0.5003, 0.0558], ["Si", 0.4999, 0.8336, 0.056], ["Si", 0.4996, 0.3339, 0.0558], ["Si", 0.6669, 0.6665, 0.0559], ["Si", 0.8326, 0.0003, 0.0562], ["Si", 0.6669, 0.1667, 0.0561], ["Si", 0.8333, 0.4992, 0.0563], ["Si", 0.9994, 0.8337, 0.0563], ["Si", 0.9998, 0.3337, 0.0564], ["C", 0.1667, 0.5, 0.0704], ["C", 0.3333, 0.8333, 0.0704], ["C", 0.1667, 1.0, 0.0704], ["C", 0.3333, 0.3333, 0.0704], ["C", 0.5, 0.6667, 0.0704], ["C", 0.5, 0.1667, 0.0704], ["C", 0.6667, 0.5, 0.0704], ["C", 0.8333, 0.8333, 0.0704], ["C", 0.6667, 1.0, 0.0704], ["C", 0.8333, 0.3333, 0.0704], ["C", 0.0, 0.6667, 0.0704], ["C", 0.0, 0.1667, 0.0704], ["Si", 0.1667, 0.5, 0.1128], ["Si", 0.3333, 0.8333, 0.1128], ["Si", 0.1667, 1.0, 0.1128], ["Si", 0.3333, 0.3333, 0.1128], ["Si", 0.5, 0.6667, 0.1128], ["Si", 0.5, 0.1667, 0.1128], ["Si", 0.6667, 0.5, 0.1128], ["Si", 0.8333, 0.8333, 0.1128], ["Si", 0.6667, 1.0, 0.1128], ["Si", 0.8333, 0.3333, 0.1128], ["Si", 0.0, 0.6667, 0.1128], ["Si", 0.0, 0.1667, 0.1128], ["C", 0.1667, 0.6667, 0.1269], ["C", 0.3333, 0.0, 0.1269], ["C", 0.1667, 0.1667, 0.1269], ["C", 0.3333, 0.5, 0.1269], ["C", 0.5, 0.8333, 0.1269], ["C", 0.5, 0.3333, 0.1269], ["C", 0.6667, 0.6667, 0.1269], ["C", 0.8333, 0.0, 0.1269], ["C", 0.6667, 0.1667, 0.1269], ["C", 0.8333, 0.5, 0.1269], ["C", 0.0, 0.8333, 0.1269], ["C", 0.0, 0.3333, 0.1269], ["Si", 0.1667, 0.6667, 0.1692], ["Si", 0.3333, 0.0, 0.1692], ["Si", 0.1667, 0.1667, 0.1692], ["Si", 0.3333, 0.5, 0.1692], ["Si", 0.5, 0.8333, 0.1692], ["Si", 0.5, 0.3333, 0.1692], ["Si", 0.6667, 0.6667, 0.1692], ["Si", 0.8333, 0.0, 0.1692], ["Si", 0.6667, 0.1667, 0.1692], ["Si", 0.8333, 0.5, 0.1692], ["Si", 0.0, 0.8333, 0.1692], ["Si", 0.0, 0.3333, 0.1692], ["C", 1.0, 0.5, 0.1831], ["C", 0.1667, 0.8333, 0.1831], ["C", 0.0, 0.0, 0.1831], ["C", 0.1667, 0.3333, 0.1831], ["C", 0.3333, 0.6667, 0.1831], ["C", 0.3333, 0.1667, 0.1831], ["C", 0.5, 0.5, 0.1831], ["C", 0.6667, 0.8333, 0.1831], ["C", 0.5, 1.0, 0.1831], ["C", 0.6667, 0.3333, 0.1831], ["C", 0.8333, 0.6667, 0.1831], ["C", 0.8333, 0.1667, 0.1831], ["Si", 1.0, 0.5, 0.2256], ["Si", 0.1667, 0.8333, 0.2256], ["Si", 0.0, 0.0, 0.2256], ["Si", 0.1667, 0.3333, 0.2256], ["Si", 0.3333, 0.6667, 0.2256], ["Si", 0.3333, 0.1667, 0.2256], ["Si", 0.5, 0.5, 0.2256], ["Si", 0.6667, 0.8333, 0.2256], ["Si", 0.5, 1.0, 0.2256], ["Si", 0.6667, 0.3333, 0.2256], ["Si", 0.8333, 0.6667, 0.2256], ["Si", 0.8333, 0.1667, 0.2256], ["C", 0.1667, 0.6667, 0.2397], ["C", 0.3333, 0.0, 0.2397], ["C", 0.1667, 0.1667, 0.2397], ["C", 0.3333, 0.5, 0.2397], ["C", 0.5, 0.8333, 0.2397], ["C", 0.5, 0.3333, 0.2397], ["C", 0.6667, 0.6667, 0.2397], ["C", 0.8333, 0.0, 0.2397], ["C", 0.6667, 0.1667, 0.2397], ["C", 0.8333, 0.5, 0.2397], ["C", 0.0, 0.8333, 0.2397], ["C", 0.0, 0.3333, 0.2397], ["H", 0.1667, 0.6667, 0.2636], ["H", 0.3333, 0.0, 0.2636], ["H", 0.1667, 0.1667, 0.2636], ["H", 0.3333, 0.5, 0.2636], ["H", 0.5, 0.8333, 0.2636], ["H", 0.5, 0.3333, 0.2636], ["H", 0.6667, 0.6667, 0.2636], ["H", 0.8333, 0.0, 0.2636], ["H", 0.6667, 0.1667, 0.2636], ["H", 0.8333, 0.5, 0.2636], ["H", 0.0, 0.8333, 0.2636], ["H", 0.0, 0.3333, 0.2636], ["Y", 0.0205, 0.4423, 0.736], ["O", 0.8344, 0.669, 0.6523], ["O", 0.5218, 0.6694, 0.9062], ["O", 0.154, 0.8221, 0.6504], ["O", 0.0997, 0.3074, 0.9091], ["Ta", 0.3899, 0.0138, 0.7396], ["O", 0.0951, 0.0662, 0.9105], ["O", 0.8371, 0.6468, 0.9634], ["O", 0.8548, 0.3238, 0.8901], ["Y", 0.0692, 0.9048, 0.6838], ["O", 0.6926, 0.4968, 0.9011], ["O", 0.7597, 0.9734, 0.776], ["O", 0.4515, 0.3196, 0.8313], ["O", 0.9277, 0.8365, 0.8376], ["Y", 0.3901, 0.6379, 0.7495], ["O", 0.1667, 0.9672, 0.8642], ["O", 0.5307, 0.1274, 0.7746], ["O", 0.8212, 0.0397, 0.9102], ["O", 0.0312, 0.722, 0.7943], ["O", 0.3011, 0.275, 0.7208], ["O", 0.0279, 0.0539, 0.7246], ["O", 0.8801, 0.3128, 0.7009], ["O", 0.6492, 0.3052, 0.6525], ["Y", 0.4577, 0.3052, 0.6834], ["O", 0.885, 0.4379, 0.7792], ["O", 0.8553, 0.1855, 0.9623], ["O", 0.3397, 0.6407, 0.8521], ["O", 0.0267, 0.5186, 0.6506], ["Y", 0.0738, 0.4364, 0.8738], ["Ta", 0.5259, 0.7244, 0.8649], ["Y", 0.8165, 0.6147, 0.7416], ["Y", 0.5153, 0.8673, 0.9332], ["O", 0.5019, 0.0084, 0.963], ["Y", 0.1551, 0.9444, 0.809], ["O", 0.5199, 0.8977, 0.8829], ["Y", 0.6682, 0.3104, 0.8024], ["O", 0.3331, 0.3834, 0.7767], ["O", 0.1622, 0.3292, 0.6509], ["Ta", 0.1732, 0.1867, 0.7527], ["O", 0.018, 0.5188, 0.9626], ["Ta", 0.9919, 0.9756, 0.8742], ["O", 0.4877, 0.9849, 0.65], ["Ta", 0.8001, 0.9088, 0.7357], ["O", 0.9886, 0.0128, 0.9636], ["O", 0.8563, 0.7953, 0.7081], ["Ta", 0.5475, 0.3566, 0.8727], ["O", 0.316, 0.15, 0.6519], ["Ta", 0.4756, 0.4777, 0.805], ["O", 0.6453, 0.5118, 0.786], ["Y", 0.7315, 0.1062, 0.8701], ["Y", 0.9409, 0.179, 0.8033], ["O", 0.3455, 0.9144, 0.8218], ["O", 0.4318, 0.8661, 0.7524], ["O", 0.8658, 0.8102, 0.7655], ["O", 0.0727, 0.6327, 0.8483], ["Ta", 0.053, 0.5635, 0.8043], ["Y", 0.3168, 0.0989, 0.9197], ["O", 0.6598, 0.3251, 0.9636], ["Y", 0.7088, 0.6846, 0.9337], ["O", 0.3923, 0.3372, 0.8972], ["O", 0.8355, 0.1689, 0.6485], ["Ta", 0.9826, 0.1494, 0.9359], ["Y", 0.2159, 0.6882, 0.6788], ["O", 0.292, 0.8736, 0.9151], ["O", 0.586, 0.5957, 0.846], ["O", 0.5036, 0.5158, 0.9613], ["O", 0.2316, 0.5535, 0.7155], ["O", 0.9465, 0.1049, 0.8535], ["O", 0.1598, 0.8254, 0.9648], ["Y", 0.8385, 0.4786, 0.6764], ["O", 0.5253, 0.1815, 0.8848], ["O", 0.6547, 0.8794, 0.8381], ["O", 0.1936, 0.5886, 0.7779], ["O", 0.514, 0.1487, 0.7115], ["O", 0.3251, 0.6774, 0.9614], ["O", 0.666, 0.4914, 0.7056], ["O", 0.037, 0.3908, 0.8254], ["O", 0.5058, 0.6676, 0.7952], ["Y", 0.656, 0.1047, 0.6795], ["O", 0.2532, 0.0493, 0.7615], ["Y", 0.656, 0.6828, 0.6784], ["O", 0.2277, 0.5984, 0.9083], ["O", 0.7246, 0.4305, 0.8456], ["Y", 0.8754, 0.6338, 0.867], ["O", 0.7208, 0.1537, 0.8215], ["O", 0.6112, 0.7399, 0.7291], ["O", 0.5055, 0.4895, 0.6519], ["O", 0.0476, 0.2687, 0.7582], ["Ta", 0.1554, 0.6909, 0.9358], ["Y", 0.7537, 0.7869, 0.806], ["O", 0.9818, 0.6093, 0.7144], ["Y", 0.999, 0.1959, 0.6802], ["O", 0.3517, 0.6679, 0.6497], ["Y", 0.8183, 0.4165, 0.9317], ["O", 0.6709, 0.8455, 0.6501], ["O", 0.8478, 0.8033, 0.8927], ["O", 0.9968, 0.6343, 0.9096], ["O", 0.773, 0.0211, 0.7074], ["O", 0.6622, 0.8301, 0.9624], ["O", 0.2504, 0.8942, 0.7107], ["Y", 0.2844, 0.8255, 0.8656], ["O", 0.3259, 0.1698, 0.9627], ["Y", 0.5431, 0.9503, 0.7979], ["Y", 0.3192, 0.4621, 0.93], ["O", 0.999, 0.0109, 0.6521], ["O", 0.0951, 0.1054, 0.7948], ["O", 0.1545, 0.3176, 0.9636]]}, "definitions": "The barrier for holes is the channel's valence edge less the insulator's, and that for electrons is the insulator's conduction edge less the channel's. By our own rule, the glass's valence edge passes over one filled level for every 20 anions, which in oxides usually puts it 0.2 to 0.7 eV under the highest, and with nitrogen can put it further. Its conduction edge passes over up to as many empty levels that are spread over fewer than ten atoms.", "run_times": ["r²SCAN and HSE06 on the channel's crystal (8 atoms): 8 s on 16 vCPUs (Intel Xeon).", "melt, quench and vibrations of the glass with PET-MAD, 6 runs (101 atoms): 1,270 to 1,423 s each on 4 vCPUs (AMD EPYC).", "r²SCAN relaxation of the glass in the DFT code, 6 runs (101 atoms): 115 to 1,038 s each on 16 vCPUs (AMD EPYC, Intel Xeon).", "levels of the glass in the DFT code, once with HSE06 and twice with dielectric-dependent PBE0, 6 runs (101 atoms): 307 to 433 s each on 16 vCPUs (Intel Xeon).", "melt and quench of the insulator on the channel with PET-MAD, 10 runs (275 atoms): 508 to 1,639 s each on 16 vCPUs (AMD EPYC, Intel Xeon).", "r²SCAN relaxation of the stack in the DFT code, 10 runs (371 atoms): 217 to 518 s each on 16 vCPUs (Intel Xeon)."]}